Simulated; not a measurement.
{"formula": "CaAl2As2", "space_group": "R-3m", "property": "refractive index and optical absorption", "method": {"name": "r²SCAN by independent particles, moved to HSE06's gap, without excitons, local fields, phonons or spin–orbit coupling", "program": "dft", "known_error": "In our tests on 54 crystals with direct gaps over 1.2 eV, it missed the refractive index measured below the gap by 3% on average, while Abbe numbers were about a quarter too high, and absorption near the edge was often only half the measured."}, "notes": ["Coordinates of k are in the reciprocal axes of the conventional cell."], "caution": "Some of these results are doubtful; see the notes after them.", "structure": {"cell": {"a": 3.976, "c": 25.49}, "sites": [["Ca", "3a", 0, 0, 0], ["Al", "6c", 0, 0, 0.4497], ["As", "6c", 0, 0, 0.2577]], "relaxed_in": "r²SCAN", "starting_structure": "a calculated one, made by putting other elements into a structure from the Materials Project or the Crystallography Open Database and relaxing it with the learned potential PET-OMat"}, "values": {"refractive_index_at_long_wavelengths": 3.11, "electronic_permittivity": 9.68, "refractive_index_at_589_nm": 3.7, "refractive_index_at_589_nm_by_polarisation": {"across c": 3.56, "along c": 3.97}, "birefringence_at_long_wavelengths": 0.068, "birefringence_at_589_nm": 0.41, "abbe_number": null, "onset_of_direct_absorption_at_1_per_μm_eV": 1.99, "onset_above_band_gap_eV": 1.25, "onset_of_direct_absorption_at_10_per_μm_eV": 2.49, "direct_absorption_at_589_nm_per_μm": 1.5, "efficiency_of_an_ideal_solar_cell_0.5_μm_thick_by_direct_absorption_percent": 7.0}, "ground_state": {"method": "r²SCAN", "program": "dft", "energy_above_hull_meV_per_atom": 34, "magnetic_order": "none"}, "notes_on_the_results": {"notes": ["Every transition is moved up by 0.15 eV, which makes the least direct gap 1.60 eV, as in HSE06. The band gap in HSE06 is 0.74 eV, and without phonons nothing is absorbed between the two.", "The transition across r²SCAN's least direct gap, at the zone-boundary point k = (0, 0, 1.5), is allowed: its Kane energy 2|p|²/m is 2.45 eV, as a mean over polarisations (0.00 across c and 7.3 along c).", "Direct absorption that is under 1 per μm, but can still matter in a thick piece, begins at the least direct gap of 1.60 eV.", "Some polarisation reaches 1 per μm at 1.72 eV, and at 2.29 eV all of them do, a spread of 0.57 eV. By axis, it is first reached at 2.29 eV across c and 1.72 eV along c.", "Up to 9 eV, the mean ε₂, smoothed by 0.1 eV, has peaks of 20 at 3.8 eV and 23 at 4.6 eV.", "Light of 589 nm lies above the direct gap, so the index there is the real part of a complex one, which we haven't tested and which can change fast with the wavelength. The mean index rises by 0.4752 from 656 to 486 nm, for an Abbe number of 5.7, which doesn't count, since the crystal absorbs at or near those wavelengths.", "Sunlight (AM1.5G) offers 58.3 mA/cm² above the band gap of 0.74 eV, of which a film 500 nm thick on a mirror, with no reflection at its front, absorbs 17.7 by direct transitions. With only the radiative loss of a perfect absorber with that gap, a film's efficiency would be 7.0%. With so indirect a gap a real film also absorbs with a phonon's help, as silicon does, and could be far more efficient.", "The onsets share the error of HSE06's gap. In our tests on 27 semiconductors to which it gave under 1 eV, HSE06 missed the measured gap by 0.2 eV on average.", "The remaining notes are on the crystal's structure and ground state.", "In r²SCAN, a gap as narrow as this crystal's is often half the real one, or less."]}, "run_times": {"this_property": ["HSE06 single point with band energies (5 atoms, 196 k-points, bands at 2 k-points): 15 s on 16 vCPUs (AMD EPYC).", "r²SCAN single point with independent-particle optics, 2 runs (5 atoms, 338 k-points): 8 s (1 k-point for the optics, 14 empty bands) and 8.5 min (28 empty bands, k·p interpolation between the k-points) on 4 vCPUs (AMD EPYC).", "Together these used 39 vCPU-minutes."]}}